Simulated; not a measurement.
{"title": "Further dissociation, on bare Ru(0001): first MoCl₅ dissociates at its bond to Cl; and in this step the fragment gives Cl to the face", "sort": "further dissociation", "process": "Steps of this sort occur in chemical vapour and atomic layer deposition. These molecules and this surface are one of many combinations that were calculated for comparison, and need not be a working process.", "equation": "MoCl₄* → MoCl₃* + Cl*", "notation": "A star marks what is bound to the surface.", "surface": "bare Ru(0001), carrying the product of MoCl₅ → MoCl₄* + Cl*. Its Mo atom is bonded to one Ru of the face's own", "molecules": ["MoCl₅, molybdenum pentachloride"], "series": [{"series": "on several surfaces: first MoCl₅ dissociates at its bond to Cl; and in this step the fragment gives Cl to the face", "what_changes": "the surface", "here": "bare Ru(0001)"}, {"series": "on bare Ru(0001): first MCl₅ dissociates at its bond to Cl; and in this step the fragment gives Cl to the face", "what_changes": "the central atom M", "here": "Mo"}, {"series": "on bare Ru(0001): first a precursor of Mo dissociates at its bond to Cl; and in this step the fragment gives Cl to the face", "what_changes": "the rest of the precursor", "here": "MoCl₅"}, {"series": "on bare Ru(0001): MoCl₅ loses one Cl after another, the first as it arrives from the gas", "what_changes": "the number of ligands already lost", "here": 1}], "method": {"slab": "The slab was cut from the bulk crystal, with 4 atomic layers. The lowest 2 are held at the bulk's places. The cell has r²SCAN+rVV10's own lattice constants. For this record DFT relaxed all but the 32 held atoms of the slab's 70 (MoRu₆₄Cl₅), in a periodic cell of 10.79 by 10.79 Å at 120° (1.01 nm²) that is 22.5 Å high.", "dft": "Plane-wave PAW DFT in our DFT code, with a cutoff of 510 eV (around which the plane waves fade out), a 3×3 mesh of k-points shifted from Γ by 0.5 and 0.5 of a step, Gaussian smearing of 0.2 eV and a dipole correction. Structures were converged on r²SCAN+rVV10's own forces, to 0.03 eV/Å unless a doubt says otherwise, by our optimiser, in which a learned potential only chooses the next point. Each energy is then a single point with a search for lower electronic states, magnetic ones included. The values in rev-vdW-DF2 and RPBE are such single points on r²SCAN+rVV10's structures, and not those methods' own minima or saddles. RPBE has no dispersion term, so can put a state that dispersion binds, as it does a large adsorbed molecule, far too high.", "search": "Paths were searched with the potential PET-MAD (PET-MAD-S 1.6, learned from r²SCAN without spin), with D3(BJ) added. From 12 choices of reacting atoms it relaxed 267 poses with the bonds half made, tried to climb from 42 of them to saddles, and drove the bonds from 20 other starts, and found 30 paths, repeats included. The choices were of these sorts: towards a Ru atom bonded to one Cl and nine Ru; towards a Ru atom bonded to nine Ru; towards a Ru atom bonded to one Mo and nine Ru. A second learned potential made 156 further searches for saddles. The path that is given began as the second potential's proposal. 10 of the lowest paths were then tried in DFT. The record gives one that runs downhill from the gas if there is one, and otherwise the lowest, preferring those without side reactions. Each saddle has a negative curvature in DFT, and was followed down on both sides. A lower path, or another reaction altogether, may exist.", "zero_point_terms": "They are harmonic, from the vibrations of 7 atoms at and around the reacting bonds, with all the others held. Each is for r²SCAN+rVV10's own states, and needn't suit a method whose value is between others.", "warnings": "The optimiser's points go through the program's interface for dynamics, which can warn of a trajectory's energy whenever the search jumps to an unrelated structure. A real change of electronic state at a given structure shows against its single point, and is then listed as a doubt."}, "known_errors": ["This sort of step hasn't been checked against measurements. Where 17 of our saddles' energies from the gas were set against experiments, mostly for small molecules on silicon and metals, r²SCAN+rVV10 was off by 0.38 eV on average (70% of their mean size), and too low in 16. On the same structures the error was 0.30 eV (55%) in rev-vdW-DF2, 0.28 eV (51%) in RPBE.", "In 97 random steps of this kind, searched with one potential, a second search with twice the tries found a path more than 0.1 eV lower, or one with no barrier, in 16, where barriers averaged 0.9 eV. Three slower ones hadn't ended, and neither search can find a mechanism that wasn't among its routes.", "On our structures, mostly of non-metals, VASP's single points repeated 133 of r²SCAN+rVV10's barriers to 0.008 eV on average (1% of their mean size), and 159 reaction energies to 0.012 eV (1%). A finer k-mesh moved such values by under 0.01 eV on average (under 1%), and by 0.17 eV at most.", "Energies are electronic ones, extrapolated to no smearing, with no zero-point, thermal or entropy terms and no spin–orbit coupling. They hold for this slab and coverage, and the slab's size wasn't varied for this case."], "doubts": ["Some of these results are doubtful; see the notes after them."], "reacting_bonds": {"site_and_mechanism": "towards a Ru atom bonded to one Mo and nine Ru (as the search began, since a pair that it drew together doesn't meet on the path)", "bonds_to_break": ["Mo65–Cl69"], "pairs_that_the_search_drew_together": ["Cl69–Ru57"]}, "outcome": "One saddle was found on the path.", "values": [{"quantity": "barrier", "definition": "The energy of the saddle less that of the surface before the step. The path itself starts 0.08 eV above the latter, and no barrier between those two was calculated.", "eV": {"r²SCAN+rVV10": 0.24, "rev-vdW-DF2": 0.07, "RPBE": 0.2}, "agreement": "The slab's 2 methods with dispersion span 0.17 eV, or 71% of r²SCAN+rVV10's value.", "zero_point_term_to_add_eV": {"r²SCAN+rVV10": -0.02}}, {"quantity": "reverse barrier, with further reactions", "definition": "The energy of the saddle less that of the path's end. It isn't that of the equation as written, since other bonds have changed too (in the path's end, Mo65–Cl70 parted).", "eV": {"r²SCAN+rVV10": 0.68, "rev-vdW-DF2": 0.62, "RPBE": 0.67}, "agreement": "The slab's 2 methods with dispersion span 0.06 eV, or 9% of r²SCAN+rVV10's value.", "zero_point_term_to_add_eV": {"r²SCAN+rVV10": -0.02}}, {"quantity": "reaction energy, with further reactions", "definition": "The energy of the path's end less that of the surface before the step. It's negative where the step releases energy. The product is the minimum in which this path ends, and may not be the lowest. It isn't that of the equation as written, since other bonds have changed too (in the path's end, Mo65–Cl70 parted).", "eV": {"r²SCAN+rVV10": -0.43, "rev-vdW-DF2": -0.55, "RPBE": -0.46}, "agreement": "The slab's 2 methods with dispersion agree on the sign, and span 0.12 eV, or 28% of r²SCAN+rVV10's value. RPBE, without dispersion, has the same sign as r²SCAN+rVV10.", "zero_point_term_to_add_eV": {"r²SCAN+rVV10": 0.0}}, {"quantity": "reaction energy to the lowest product found", "definition": "The same equation's energy, to the lowest product found, which DFT relaxed from a like state that this or another case had reached on the same face. This case's series take this value. In it Mo65 is bonded to Ru62, Ru58, Cl70, Cl68, Cl67, Ru57 and Ru63; Cl69 is bonded to Ru56, Ru51 and Ru52.", "eV": {"r²SCAN+rVV10": -0.06, "rev-vdW-DF2": -0.26, "RPBE": -0.14}, "agreement": "The slab's 2 methods with dispersion agree on the sign, and span 0.20 eV. RPBE, without dispersion, has the same sign as r²SCAN+rVV10."}], "rate_constants": {"about": "log₁₀ of rates in s⁻¹ over one saddle at one site, by harmonic transition-state theory. Each takes its method's energies, and r²SCAN+rVV10's quantum vibrations of the atoms that the zero-point terms cover, with those under 50 cm⁻¹ raised to that. The spread is that of the methods with dispersion. It isn't the whole error, since tunnelling, other paths, anharmonic motion and the other atoms' entropy are left out. None is given where a barrier is too low for the theory, or from a molecule that the method binds by under 3kT. They haven't been checked against measurements, and aren't rates of growth or etching.", "tables": [{"of": "From the surface before the step over the saddle.", "rates": [{"celsius": 100, "log10_per_second": {"r²SCAN+rVV10": 9.7, "rev-vdW-DF2": null, "RPBE": 10.2}}, {"celsius": 200, "log10_per_second": {"r²SCAN+rVV10": 10.4, "rev-vdW-DF2": null, "RPBE": 10.8}}, {"celsius": 300, "log10_per_second": {"r²SCAN+rVV10": 10.8, "rev-vdW-DF2": null, "RPBE": 11.2}}, {"celsius": 400, "log10_per_second": {"r²SCAN+rVV10": 11.1, "rev-vdW-DF2": null, "RPBE": 11.4}}]}]}, "states": {"about": "All of these are r²SCAN+rVV10's, unless a key names another method. An atom's number is its place in the cell, and a bonded neighbour is any atom within about 1.3 times the sum of the covalent radii, which at a saddle can be a mere contact. Energies count from the surface before the step, with any arriving gas far away. An imaginary wavenumber is from DFT's curvature along a direction that the optimiser's model gave, so its size is a lower limit. Atoms' moments are Hirshfeld's. A d band's centre is taken from 10 eV below the Fermi level to 5 eV above. The dipole is the whole cell's, and is positive where its positive end is on top.", "in_order": [{"state": "the surface before the step", "is": "a minimum", "energy_eV": 0.0, "lengths_Å": {"Mo65–Cl69": 2.43, "Cl69–Ru57": 3.5}, "bonded_neighbours_Å": {"Ru57": "Mo65 2.18, 9 Ru at 2.62 to 2.74", "Mo65": "Ru57 2.18, Cl69 2.43, Cl70 2.43, Cl67 2.45, Cl68 2.47", "Cl69": "Mo65 2.43, Ru53 2.49"}, "bader_charges_e": {"Ru57": -0.14, "Mo65": 1.35, "Cl69": -0.56}, "moments_muB": {"cell": 0.93, "Ru57": -0.16, "Mo65": 1.09, "Cl69": 0.05}, "work_function_eV": 4.83, "d_band_centres_from_the_fermi_level_eV": {"Ru57": -2.13, "Mo65": -0.7}, "dipole_e_Å": 0.16}, {"state": "the path's start", "is": "a minimum", "energy_eV": 0.08, "lengths_Å": {"Mo65–Cl69": 2.51, "Cl69–Ru57": 3.06}, "other_bonds_since_the_reactants": "Ru56–Cl69 and Ru61–Mo65 formed, and Ru56–Cl67 parted"}, {"state": "the saddle", "is": "a saddle", "energy_eV": 0.24, "lengths_Å": {"Mo65–Cl69": 2.95, "Cl69–Ru57": 2.95}, "imaginary_wavenumber_per_cm": 103, "bonded_neighbours_Å": {"Ru57": "Mo65 2.21, 9 Ru at 2.56 to 2.83", "Mo65": "Ru57 2.21, Ru61 2.55, Ru62 2.98, Ru60 3.08, Cl67 2.39, Cl68 2.44, Cl70 2.73, Cl69 2.95", "Cl69": "Ru53 2.50, Ru56 2.54, Mo65 2.95"}, "bader_charges_e": {"Ru57": -0.04, "Mo65": 1.15, "Cl69": -0.53}, "moments_muB": {"cell": 0.17, "Ru57": -0.08, "Mo65": 0.42, "Cl69": 0.0}, "work_function_eV": 4.77, "dipole_e_Å": 0.19, "other_bonds_since_the_reactants": "Ru50–Cl70, Ru56–Cl69 and Ru61–Mo65 formed, and Ru56–Cl67 parted"}, {"state": "the path's end", "is": "a minimum", "energy_eV": -0.43, "lengths_Å": {"Mo65–Cl69": 4.28, "Cl69–Ru57": 3.61}, "bonded_neighbours_Å": {"Ru57": "Mo65 2.20, 9 Ru at 2.58 to 2.93", "Mo65": "Ru57 2.20, Ru61 2.38, Ru62 2.94, Ru60 3.03, Cl67 2.35, Cl68 2.36", "Cl69": "Ru52 2.46, Ru53 2.48, Ru56 2.50"}, "bader_charges_e": {"Ru57": -0.11, "Mo65": 1.08, "Cl69": -0.48}, "work_function_eV": 4.79, "dipole_e_Å": 0.19, "other_bonds_since_the_reactants": "Ru49–Cl70, Ru50–Cl70, Ru52–Cl69, Ru56–Cl69 and Ru61–Mo65 formed, and Ru56–Cl67, Ru58–Cl68 and Mo65–Cl70 parted"}]}, "structures": {"about": "Positions in Å of the reacting groups and the atoms that hold them, with the vacuum along +z. The slab is periodic in its plane, so two bonded atoms may be printed a cell apart. The minima and saddles are r²SCAN+rVV10's.", "the path's start": "Ru52 -2.73 7.77 12.29; Ru53 -1.33 10.09 12.32; Ru56 -0.05 7.79 12.33; Ru57 1.34 10.13 12.19; Ru60 2.72 7.77 12.39; Ru61 4.10 10.13 12.40; Ru62 2.68 12.52 12.33; Mo65 2.00 9.95 14.39; Cl67 2.66 7.72 14.85; Cl68 1.29 12.32 14.54; Cl69 -0.39 9.18 14.53; Cl70 4.30 10.62 14.77", "the saddle": "Ru52 -2.71 7.77 12.29; Ru53 -1.32 10.09 12.33; Ru56 -0.05 7.79 12.34; Ru57 1.30 10.11 12.25; Ru60 2.73 7.77 12.37; Ru61 4.13 10.10 12.39; Ru62 2.67 12.54 12.36; Mo65 2.34 10.22 14.19; Cl67 2.83 7.98 14.86; Cl68 1.46 12.46 14.55; Cl69 -0.40 9.15 14.46; Cl70 4.91 11.10 14.47", "the path's end": "Ru52 -2.71 7.77 12.31; Ru53 -1.34 10.10 12.32; Ru56 -0.04 7.79 12.32; Ru57 1.24 10.11 12.38; Ru60 2.70 7.76 12.37; Ru61 4.16 10.09 12.44; Ru62 2.67 12.54 12.38; Mo65 2.52 10.20 14.16; Cl67 2.56 7.97 14.91; Cl68 2.48 12.45 14.88; Cl69 -1.43 8.55 14.26; Cl70 5.64 11.01 14.31"}, "notes_on_the_results": {"doubts": ["By the path's end, Mo65–Cl70 parted too. The equation doesn't show that, and the energies include it."]}, "run_times": ["search for the lowest product with the learned potential PET-MAD and D3(BJ), 3 runs (70 atoms): 455 to 754 s each on 16 vCPUs (AMD EPYC).", "first guesses at the step's saddles with the learned potential PET-MAD and D3(BJ), 2 runs (70 atoms): 297 to 334 s each on 16 vCPUs (AMD EPYC).", "relaxations with a learned potential, and not DFT, 2 runs (70 atoms): 18 to 27 s each on one shared H100.", "checks of the proposed structures with the learned potential PET-MAD and D3(BJ), 3 runs (70 atoms): 18 to 69 s each on 8 vCPUs (AMD EPYC).", "r²SCAN+rVV10 relaxation in our DFT code, with the learned potential PET-MAD choosing the steps, 13 runs (64 to 70 atoms): 63 to 2,112 s each on 16 vCPUs (AMD EPYC, Intel Xeon).", "r²SCAN+rVV10 single point in our DFT code, with a search for lower electronic states, 17 runs (64 to 70 atoms): 362 to 814 s each on 16 vCPUs (AMD EPYC, Intel Xeon).", "r²SCAN+rVV10 relaxation of a molecule in our DFT code, with the learned potential PET-MAD choosing the steps (6 atoms): 71 s on 8 vCPUs (AMD EPYC).", "r²SCAN+rVV10 single point of a molecule in our DFT code, with a search for lower electronic states (6 atoms): 48 s on 8 vCPUs (AMD EPYC).", "search for the step's paths with the learned potential PET-MAD and D3(BJ) (70 atoms): 2,375 s on 16 vCPUs (Intel Xeon).", "searches for saddles and their ends with a learned potential, and not DFT, 3 runs (70 atoms): 17 to 175 s each on one shared H100.", "turning groups about their bonds, with no energies: 2 s on 4 vCPUs (AMD EPYC).", "a run of our DFT code that needed more memory, 2 runs (70 atoms): 1,005 to 13,193 s each on 16 vCPUs (AMD EPYC).", "r²SCAN+rVV10 search for saddles and their ends in our DFT code, with the learned potential PET-MAD choosing the steps (70 atoms): 6,814 s on 32 vCPUs (Intel Xeon).", "r²SCAN+rVV10 relaxation in our DFT code, with the learned potential PET-MAD choosing the steps (70 atoms): 854 s on 32 vCPUs (AMD EPYC).", "rev-vdW-DF2 single point in our DFT code, with a search for lower electronic states, 2 runs (70 atoms): 293 to 315 s each on 16 vCPUs (AMD EPYC).", "RPBE single point in our DFT code, with a search for lower electronic states, 2 runs (70 atoms): 263 to 276 s each on 16 vCPUs (AMD EPYC).", "rev-vdW-DF2 single points on 2 structures in our DFT code, with a search for lower electronic states (70 atoms): 652 s on 16 vCPUs (AMD EPYC).", "RPBE single points on 2 structures in our DFT code, with a search for lower electronic states (70 atoms): 659 s on 16 vCPUs (AMD EPYC).", "r²SCAN+rVV10 force constants by finite differences in our DFT code, 3 runs (70 atoms): 1,560 to 3,817 s each on 16 vCPUs (AMD EPYC)."]}